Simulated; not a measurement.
{"series": "ZrO2 with 1 X on cation sites and 1 anion vacancy, in a cell of 32 formula units, as a (001) film at +3% strain", "what_changes": "the element X", "about": "These values are gathered from the members' own records, and the series may have further members that aren't given here. A pair of members is compared in the methods that have both. The methods disagree on it if two put it in opposite orders, each by more than any stated margin, and it's otherwise too close to tell if one is within that margin. Signs are counted likewise. A percentage is null where the mean size is within the margin. Agreement between methods doesn't show that they're right.", "quantities": [{"quantity": "the monoclinic (P2₁/c) phase's energy over that of the polar phase in the film's named orientation, in meV per formula unit"}, {"quantity": "the best-oriented polar phase's energy over that of the polar phase in the film's named orientation, in meV per formula unit"}, {"quantity": "the polar phase's gap, in eV", "methods_and_checks": ["DFT, from structures that the learned potential PET-MAD proposed. Each semilocal functional has its own relaxations, and any other method is a single point on those of r²SCAN+rVV10. A film is a bulk cell, strained from its own composition's stress-free polar phase. The gap counts a defect's level. The nearest checks against measurements follow. The HSE06 gap, against a film of Hf0.5Zr0.5O2: 6% too high on 1 value (mark 10%). This met our marks."], "agreement": {"margin": 0.03, "all methods": {"on_each_pair's_order": {"agree": 3, "disagree": 0, "too_close_to_tell": 3}}}}, {"quantity": "the barrier to uniform reversal across the cation planes, in meV per formula unit"}, {"quantity": "the barrier on the lowest free path found, in meV per formula unit"}, {"quantity": "the polarisation that reverses by the tetragonal structure, in μC/cm²", "methods_and_checks": ["DFT, from structures that the learned potential PET-MAD proposed. Each semilocal functional has its own relaxations, and any other method is a single point on those of r²SCAN+rVV10. A film is a bulk cell, strained from its own composition's stress-free polar phase. The nearest checks against measurements follow, for r²SCAN+rVV10. The polarisation by the tetragonal route, against spontaneous ones inferred from Y-doped HfO2 films: 12% off on 3 values (mark 20%). This met our marks. That polarisation, against √3 times the remanent one of (111) HfO2 films with Ce, Y or Zr: 2.1 times as large on 5 values (mark 20%); the changes are 46% off; 2 of 2 go the right way. This missed our marks. A remanent value counts only the part of a film that is polar and switches."], "agreement": {"margin": 0.3, "all methods": {"on_each_pair's_order": {"agree": 2, "disagree": 0, "too_close_to_tell": 1}}}}, {"quantity": "the polarisation that reverses across the cation planes, in μC/cm²", "methods_and_checks": ["DFT, from structures that the learned potential PET-MAD proposed. Each semilocal functional has its own relaxations, and any other method is a single point on those of r²SCAN+rVV10. A film is a bulk cell, strained from its own composition's stress-free polar phase. The nearest checks against measurements follow, for r²SCAN+rVV10. The polarisation by the tetragonal route, against spontaneous ones inferred from Y-doped HfO2 films: 12% off on 3 values (mark 20%). This met our marks. That polarisation, against √3 times the remanent one of (111) HfO2 films with Ce, Y or Zr: 2.1 times as large on 5 values (mark 20%); the changes are 46% off; 2 of 2 go the right way. This missed our marks. A remanent value counts only the part of a film that is polar and switches."], "agreement": {"margin": 0.3, "all methods": {"on_each_pair's_order": {"agree": 4, "disagree": 0, "too_close_to_tell": 2}}}}]}